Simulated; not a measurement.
{"formula": "RbCr(PO4)2", "space_group": "P-3", "property": "relaxed structure and formation energy", "method": {"name": "r²SCAN+U (U = 1 eV on Cr)", "program": "dft", "known_error": "On oxides and halides with a U in our tests, it missed measured formation enthalpies by 0.03 eV per atom and volumes by 1% on average. Its competing phases and elements may have used any of our builds. Put on one zero, their energies agreed within 0.13 meV per atom in nine of ten, but about one magnetic run in fifty ended in another state."}, "notes": ["A learned potential took the relaxation's first steps, and DFT finished it. No distortion of lower symmetry was looked for, except any that an order of spins or orbitals brings, so the crystal may be unstable against one.", "The hull is built from a list of measured and predicted phases of these elements, in the same method. Most of those were relaxed by a learned potential and then loosely by DFT, which in a few left the potential's cell as it was.", "The energies of the metals with a U, and of O₂, F₂ and Cl₂, each have a shift that is fitted to measured formation enthalpies.", "The states at the Fermi level are averaged over about 0.1 eV.", "A label such as O1 counts that element's sites, in the structure's order.", "The formation energy is relative to bcc Rb, Cr's fitted energy, black P (measured enthalpies usually start from red P or else from white P, which lies higher) and O₂'s fitted energy.", "Our list of phases has no other structure of this formula, so none was compared.", "r²SCAN+U can choose the wrong magnetic order, or give one to a crystal that really has none."], "caution": "Some of these results are doubtful; see the notes after them.", "values": {"formation_energy_eV_per_atom": -2.23, "energy_above_hull_meV_per_atom": 112, "band_gap_eV": 0.0, "states_at_fermi_level_per_eV_per_atom": 0.24, "unenhanced_sommerfeld_coefficient_mJ_per_K2_per_mol_of_atoms": 0.56, "density_g_per_cm3": 3.2, "volume_Å3_per_atom": 14.18, "magnetic_order": "ferromagnetic", "kind_of_order_is_decided_in_this_method": false, "net_moment_μB_per_formula_unit": 1.0, "dimensions_of_bonding": 3, "is_polar": false, "nearest_neighbours_Å": {"P–O": 1.49, "Cr–O": 1.87, "Rb–O": 3.0}, "neighbours": {"Rb": "12 O (6 at 3.00 and 6 at 3.54 Å)", "Cr": "6 O at 1.87 Å [CrO₆ octahedron]", "P": "4 O (1 at 1.49 and 3 at 1.55 Å)", "O1": "1 P at 1.49 Å and 3 Rb at 3.00 Å", "O2": "1 P at 1.55 Å, 1 Cr at 1.87 Å (P–O–Cr 140°) and 1 Rb at 3.54 Å"}, "shortest_distances_of_other_pairs_Å": {"Rb–P": 3.83}, "lowest_mixture_of_other_formulas": [{"formula": "RbCrP2O7", "space_group": "P2_1/c", "share_of_atoms": 0.917, "formation_energy_eV_per_atom": -2.555, "structure_is_from": "the Materials Project"}, {"formula": "O2", "share_of_atoms": 0.083}], "energy_above_that_mixture_meV_per_atom": 112}, "structure": {"cell": {"a": 4.791, "c": 8.561}, "sites": [["Rb", "1a", 0, 0, 0], ["Cr", "1b", 0, 0, 0.5], ["P", "2d", "1/3", "2/3", 0.3096], ["O", "2d", "1/3", "2/3", 0.1351], ["O", "6g", 0.0578, 0.3432, 0.3737]], "relaxed_in": "r²SCAN+U (U = 1 eV on Cr)", "before_relaxation": {"source": "a calculated one from the Alexandria database", "space_group": "P-3", "cell": {"a": 4.913, "c": 8.672}, "sites": [["Rb", "1a", 0, 0, 0], ["Cr", "1b", 0, 0, 0.5], ["P", "2d", "1/3", "2/3", 0.3098], ["O", "2d", "1/3", "2/3", 0.1347], ["O", "6g", 0.0642, 0.3464, 0.3706]]}}, "notes_on_the_results": {"notes": ["Through its 6 O, Cr shares corners with 6 P. Through its 4 O, P shares corners with 3 Cr. That count leaves out Rb.", "The magnetic order is undecided, since the lowest states are too close to rank with confidence.", "Occupations of the d shells' natural orbitals, out of 1 for each spin, with U = 1 eV on Cr: Cr, majority 0.82 × 2, 0.58, 0.38 × 2 and minority 0.32 × 2, 0.20, 0.15 × 2.", "The electrons with a U may settle in several states, and this is the lowest that a search found in this cell.", "The crystal comes out as a metal with its U, which suits insulators: a U favours moments, and an order of charges or orbitals that would open a gap can be missed."]}, "run_times": {"relaxation_and_ground_state": ["The learned potential PET-OMat, first guess at the structure, which DFT may not use (12 atoms): 6 s on 4 vCPUs (AMD EPYC).", "r²SCAN+U single point, 21 runs (12 atoms): from 7 s (150 k-points, light settings) to 19 s (75 k-points, spin-polarised) on 4 vCPUs (Intel Xeon), summing to 4.7 min.", "r²SCAN+U single point, 12 runs: from 7 s (12 atoms, 600 k-points) to 1.8 min (48 atoms, 144 k-points, spin-polarised) on 16 vCPUs, summing to 5.0 min.", "r²SCAN+U search for the lowest filling of the orbitals, 2 runs (12 atoms, 18 k-points, spin-polarised, light settings): 5 to 10 s each on 4 vCPUs (Intel Xeon).", "r²SCAN+U relaxation, 4 runs: from 10 s (12 atoms, 288 k-points, 6 steps) to 1.8 min (48 atoms, 64 k-points, spin-polarised, 7 steps) on 16 vCPUs, summing to 3.1 min.", "r²SCAN+U single point with band energies, 2 runs (12 atoms, 600 k-points, spin-polarised): 13 s (bands at 28 k-points) and 24 s (bands at 268 k-points) on 16 vCPUs (Intel Xeon).", "Together these used 2.7 vCPU-hours."]}}